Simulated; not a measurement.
{"material": "amorphous SiO₂/largely crystalline HfO₂ with an oxide layer of La, at 3.6×10¹⁴ cations/cm²", "family": "thinner and thicker dipole layers between amorphous silica and largely crystalline hafnia", "design": {"dopant": "La", "codopant": null, "share": 50, "cations": 4}, "added_cations_1e14_per_cm2": {"La": 3.63}, "method": "Learned potentials made this structure. NEP89 quenched the two films, and PET-MAD relaxed them, and then, with every mass set to 25 u, melted the middle of the stack at 5000 K, held it at 3200 K for 4.5 ps, cooled it to 1400 K in 9 ps and then to 100 K, and relaxed it. r²SCAN at 500 eV (PAW, Γ point, dipole correction) then relaxed it for up to 12 steps, towards 0.12 eV/Å. Atoms tagged 0 stayed where the potentials put them, and those tagged 2 moved as one body. The undoped stacks' and crystalline oxides' values were calculated beforehand in the DFT code, with the same PAW files. A threshold shift is the vacuum step of a blank, which is the same stack with a layer of HfO₂, less this stack's. The blank's layer has as many cations as this one. What HSE06 adds to the blank is taken from a blank with eight. No cell was tested for whether bonds still join the silica to the hafnia.", "check_against_measurements": "At this dose the method failed its check. With La, Al and Y, mean shifts from the blank were 0.165 V off, where predicting no shift gives 0.166, though the three came out in the measured order. From the stack with no layer, which wasn't the check's zero, they were 0.05 V off. The measured values were interpolated or scaled from other doses, and the other elements and quantities are unchecked at this one. Measured with La alone, in other stacks: −55 mV for each 10¹⁴/cm² (Suarez-Segovia et al., IEEE Electron Device Letters), and −0.35 V from a cap of unknown dose (Sato et al., VLSI Symposium 2008).", "limits": "There is no silicon channel, gate metal or fixed charge, and the layer was put at the interface by hand. The potentials have no explicit long-range electrostatics. PET-MAD's energies favour large dipoles more than r²SCAN's do, so it probably exaggerates differences between layers. The slab's free faces can set its gap. The melt's height is fixed by an assumed volume for each oxide, which the added thickness mostly repeats.", "note": "This is one small glass. Its step scatters from glass to glass by 0.6 to 1.2 V, depending on the layer, so only the mean of many is a prediction. A state's shares are as the DFT code divides it among the atoms, and another division would give other shares.", "zero_of_the_shifts": "The blank only adds HfO₂ to HfO₂, which should shift nothing, yet its vacuum step lies 0.21 ± 0.05 V from that of the stack with no layer, for an unknown cause. So the zero of these shifts is unsure by about that much, and those from the blank were mostly more negative than the measured ones.", "threshold_shift_of_all_cells_V": {"mean": -0.358, "standard_error": 0.069, "cells": 128, "mean_from_the_stack_with_no_layer": -0.145}, "r2SCAN": {"vacuum_step_hafnia_less_silica_eV": -1.168, "slab_gap_eV": 3.757, "highest_filled_state_shares": {"O": 0.94, "Si": 0.05, "Hf": 0.0, "La": 0.01}, "lowest_empty_state_shares": {"O": 0.09, "Si": 0.0, "Hf": 0.03, "La": 0.87}, "threshold_shift_V": -1.078, "largest_force_left_eV_per_angstrom": 0.112, "dopants": {"La": {"effective_coordination_number": 5.44, "oxygen_bond_angstrom": 2.422, "share_of_its_oxygens_on_Si": 0.62, "share_of_its_oxygens_on_Hf": 0.54}}, "Si_O_Si_bridges": 41, "oxygens_on_one_Si": 14, "O_O_bonds": 0}, "structure_from_the_learned_potentials": {"cell_angstrom": [10.5, 10.5, 28.0], "elements": "O O O O Si Si O Si Si Si Si O O Si O O O O Si O O O Si O O O Si Si O Si Si Si Si O O O O Si O O O Si O Si O O O O Si O O O O O O Si Si O Si O O O O O Si O O O O Si O O Hf O O O O O O O O O O O O O O Hf O Hf O Hf O O Hf O O O O O Hf Hf O Hf O O O O O Hf O Hf Hf Hf O Hf O Hf O Hf O O O O O O Hf Hf Hf O Hf O O O Hf Hf Hf O O O O Hf Hf O O La La O La O O O O La", "tags": "1110011010111111010010010010010001010111011110111000001101001110101001011121111211222112221122121211212122222221122212121212111222121121211211121111111111", "positions_angstrom": [[1.283, 3.822, 10.993], [9.057, 5.301, 12.169], [4.081, 4.903, 12.515], [1.158, 9.436, 7.234], [10.282, 9.322, 8.041], [6.489, 3.654, 14.369], [1.846, 2.536, 13.247], [3.871, 9.848, 6.549], [1.843, 2.402, 11.593], [7.702, 5.45, 6.5], [4.019, 0.085, 9.454], [4.191, 6.977, 10.772], [1.008, 6.426, 10.628], [9.006, 6.524, 13.229], [6.187, 9.801, 12.949], [9.183, 2.612, 12.613], [6.388, 6.367, 6.301], [3.202, 0.269, 14.186], [8.786, 3.986, 8.893], [4.925, 8.612, 6.379], [10.24, 4.633, 9.103], [4.45, 1.598, 8.87], [5.206, 7.167, 7.062], [0.837, 1.128, 11.265], [5.641, 7.363, 8.627], [8.546, 9.056, 5.461], [4.044, 6.518, 12.333], [4.771, 2.083, 7.357], [7.656, 3.997, 5.766], [1.119, 4.976, 9.855], [1.164, 9.407, 5.623], [3.706, 4.853, 7.957], [9.131, 0.048, 5.864], [4.823, 4.935, 9.118], [3.899, 6.18, 7.021], [8.168, 3.567, 10.346], [9.299, 10.493, 7.493], [8.382, 3.847, 11.957], [7.888, 9.806, 11.324], [4.874, 7.245, 13.466], [9.624, 7.906, 7.58], [1.193, 10.134, 10.713], [2.475, 6.863, 12.775], [7.809, 9.339, 12.907], [5.316, 10.004, 10.248], [0.422, 7.996, 5.215], [2.748, 10.287, 10.37], [6.484, 5.716, 10.826], [5.429, 6.354, 9.88], [3.931, 3.467, 7.125], [6.352, 2.299, 7.225], [4.395, 0.877, 6.314], [0.125, 0.099, 5.157], [2.744, 9.601, 5.364], [7.965, 7.739, 13.045], [2.113, 1.409, 14.454], [9.46, 7.758, 5.944], [1.142, 8.931, 11.792], [7.792, 2.586, 6.571], [8.871, 6.288, 5.724], [6.974, 3.957, 12.821], [8.751, 10.151, 13.96], [10.489, 7.159, 13.11], [8.246, 1.367, 5.581], [6.374, 10.498, 11.39], [8.867, 2.793, 7.782], [0.639, 0.759, 14.774], [2.251, 5.004, 8.656], [7.91, 5.144, 8.106], [1.149, 7.325, 11.986], [3.472, 9.816, 8.137], [0.154, 9.623, 9.573], [9.246, 1.761, 14.367], [10.388, 2.761, 18.028], [1.455, 9.49, 22.84], [5.052, 2.89, 14.351], [3.148, 4.753, 16.961], [8.312, 4.662, 17.01], [3.076, 6.081, 19.173], [6.698, 5.992, 22.843], [3.644, 0.323, 16.974], [0.122, 5.543, 17.975], [1.77, 7.74, 21.023], [9.513, 9.495, 22.79], [9.509, 5.999, 22.798], [3.44, 7.739, 16.948], [8.854, 0.298, 16.748], [5.55, 0.742, 22.412], [4.3, 4.249, 20.83], [8.142, 5.995, 21.321], [3.081, 9.334, 19.249], [4.47, 7.837, 18.698], [4.3, 0.742, 20.825], [7.025, 4.244, 21.027], [6.918, 6.141, 16.635], [7.024, 0.743, 21.027], [8.345, 6.054, 19.242], [4.256, 6.002, 22.788], [7.572, 2.629, 15.001], [8.18, 2.435, 19.226], [5.554, 4.244, 22.415], [2.647, 0.646, 18.55], [7.024, 7.744, 21.03], [4.782, 1.685, 16.034], [1.773, 0.742, 21.023], [9.552, 0.744, 20.837], [9.512, 2.493, 22.792], [6.698, 9.494, 22.843], [1.77, 4.246, 21.017], [2.888, 9.491, 21.307], [4.257, 9.495, 22.78], [9.552, 0.999, 18.546], [9.545, 7.607, 18.732], [0.307, 0.742, 22.418], [9.551, 4.246, 20.838], [5.549, 7.743, 22.416], [3.342, 2.247, 11.152], [0.308, 4.243, 22.419], [8.549, 7.774, 16.977], [0.305, 7.741, 22.421], [0.707, 8.04, 17.7], [1.454, 5.988, 22.841], [8.634, 9.472, 19.036], [1.454, 2.496, 22.834], [6.079, 0.152, 15.934], [3.031, 2.576, 19.154], [9.194, 4.139, 18.766], [2.89, 5.994, 21.31], [8.14, 9.494, 21.319], [4.257, 2.494, 22.779], [4.212, 4.217, 18.538], [6.698, 2.493, 22.839], [5.561, 5.97, 18.118], [0.821, 0.222, 17.961], [8.142, 2.493, 21.318], [10.046, 4.948, 15.928], [2.889, 2.495, 21.305], [5.921, 9.124, 18.561], [5.257, 2.93, 17.454], [9.552, 7.74, 20.837], [10.35, 3.286, 15.068], [1.984, 6.406, 17.411], [7.184, 9.459, 17.125], [4.299, 7.742, 20.827], [6.177, 5.022, 15.19], [3.007, 4.488, 14.563], [0.033, 9.325, 15.89], [6.43, 1.56, 11.456], [4.506, 8.943, 14.847], [2.756, 2.382, 15.593], [8.813, 5.986, 14.746], [1.246, 5.978, 15.542], [6.274, 7.958, 16.062], [5.271, 3.42, 11.039]]}, "structure_after_r2SCAN": {"cell_angstrom": [10.5, 10.5, 28.0], "elements": "O O O O Si Si O Si Si Si Si O O Si O O O O Si O O O Si O O O Si Si O Si Si Si Si O O O O Si O O O Si O Si O O O O Si O O O O O O Si Si O Si O O O O O Si O O O O Si O O Hf O O O O O O O O O O O O O O Hf O Hf O Hf O O Hf O O O O O Hf Hf O Hf O O O O O Hf O Hf Hf Hf O Hf O Hf O Hf O O O O O O Hf Hf Hf O Hf O O O Hf Hf Hf O O O O Hf Hf O O La La O La O O O O La", "tags": "1110011010111111010010010010010001010111011110111000001101001110101001011121111211222112221122121211212122222221122212121212111222121121211211121111111111", "positions_angstrom": [[1.326, 3.749, 10.964], [9.118, 5.183, 12.11], [3.934, 4.818, 12.393], [1.158, 9.436, 7.234], [10.282, 9.322, 8.041], [6.523, 3.467, 14.318], [1.897, 2.368, 13.186], [3.871, 9.848, 6.549], [1.874, 2.316, 11.53], [7.702, 5.45, 6.5], [3.991, 0.082, 9.472], [4.246, 6.965, 10.783], [1.088, 6.37, 10.683], [9.047, 6.413, 13.157], [6.214, 9.644, 12.888], [9.209, 2.506, 12.544], [6.388, 6.367, 6.301], [3.145, -0.016, 14.05], [8.786, 3.986, 8.893], [4.925, 8.612, 6.379], [10.236, 4.636, 9.145], [4.45, 1.598, 8.87], [5.206, 7.167, 7.062], [0.834, 1.085, 11.188], [5.641, 7.363, 8.627], [8.546, 9.056, 5.461], [4.066, 6.441, 12.315], [4.771, 2.083, 7.357], [7.656, 3.997, 5.766], [1.14, 4.942, 9.871], [1.164, 9.407, 5.623], [3.706, 4.853, 7.957], [9.131, 0.048, 5.864], [4.825, 4.928, 9.114], [3.899, 6.18, 7.021], [8.145, 3.497, 10.312], [9.299, 10.493, 7.493], [8.396, 3.747, 11.917], [7.892, 9.783, 11.239], [5.0, 6.977, 13.478], [9.624, 7.906, 7.58], [1.176, 10.072, 10.706], [2.574, 7.015, 12.798], [7.849, 9.238, 12.793], [5.306, 10.002, 10.231], [0.422, 7.996, 5.215], [2.741, 10.146, 10.384], [6.519, 5.667, 10.799], [5.461, 6.334, 9.873], [3.931, 3.467, 7.125], [6.352, 2.299, 7.225], [4.395, 0.877, 6.314], [0.125, 0.099, 5.157], [2.744, 9.601, 5.364], [8.051, 7.641, 12.879], [2.148, 1.191, 14.353], [9.46, 7.758, 5.944], [1.024, 8.904, 11.816], [7.792, 2.586, 6.571], [8.871, 6.288, 5.724], [7.004, 3.877, 12.798], [8.785, 10.034, 13.859], [10.556, 7.017, 13.144], [8.246, 1.367, 5.581], [6.37, 10.445, 11.379], [8.867, 2.793, 7.782], [0.653, 0.612, 14.699], [2.251, 5.004, 8.656], [7.91, 5.144, 8.106], [1.192, 7.308, 12.016], [3.472, 9.816, 8.137], [0.139, 9.576, 9.572], [9.291, 1.615, 14.272], [10.497, 2.49, 18.055], [1.505, 9.229, 22.752], [5.092, 2.694, 14.265], [3.178, 4.498, 16.896], [8.368, 4.425, 16.912], [3.1, 5.835, 19.092], [6.747, 5.731, 22.755], [3.695, 0.095, 16.868], [0.159, 5.311, 17.864], [1.819, 7.479, 20.935], [9.562, 9.234, 22.702], [9.559, 5.738, 22.709], [3.491, 7.488, 16.861], [8.906, 0.05, 16.7], [5.6, 0.482, 22.323], [4.35, 3.989, 20.742], [8.192, 5.735, 21.233], [3.132, 9.08, 19.158], [4.517, 7.589, 18.616], [4.349, 0.482, 20.737], [7.075, 3.984, 20.939], [6.953, 5.911, 16.606], [7.074, 0.483, 20.939], [8.39, 5.799, 19.152], [4.305, 5.741, 22.7], [7.598, 2.424, 14.928], [8.218, 2.179, 19.13], [5.603, 3.983, 22.326], [2.709, 0.393, 18.458], [7.073, 7.483, 20.941], [4.854, 1.468, 15.963], [1.822, 0.482, 20.935], [9.602, 0.483, 20.749], [9.561, 2.233, 22.704], [6.748, 9.233, 22.755], [1.82, 3.985, 20.929], [2.937, 9.231, 21.219], [4.306, 9.234, 22.692], [9.616, 0.738, 18.499], [9.59, 7.351, 18.647], [0.357, 0.481, 22.33], [9.601, 3.985, 20.75], [5.599, 7.482, 22.327], [3.363, 2.118, 11.068], [0.358, 3.982, 22.33], [8.59, 7.54, 16.911], [0.355, 7.48, 22.333], [0.744, 7.8, 17.611], [1.504, 5.728, 22.753], [8.677, 9.215, 18.973], [1.504, 2.235, 22.746], [6.13, -0.079, 15.881], [3.083, 2.321, 19.07], [9.249, 3.87, 18.665], [2.94, 5.733, 21.222], [8.19, 9.233, 21.231], [4.307, 2.234, 22.691], [4.247, 3.966, 18.465], [6.748, 2.233, 22.75], [5.589, 5.72, 18.079], [0.878, -0.033, 17.888], [8.192, 2.233, 21.229], [10.06, 4.826, 15.815], [2.939, 2.234, 21.217], [5.966, 8.878, 18.512], [5.317, 2.705, 17.378], [9.602, 7.48, 20.749], [10.374, 3.151, 15.004], [2.028, 6.168, 17.333], [7.223, 9.217, 17.074], [4.349, 7.481, 20.739], [6.188, 4.796, 15.185], [3.053, 4.271, 14.527], [0.087, 9.143, 15.82], [6.408, 1.502, 11.555], [4.553, 8.727, 14.775], [2.841, 2.124, 15.494], [8.798, 5.869, 14.663], [1.317, 5.768, 15.451], [6.3, 7.721, 16.033], [5.281, 3.353, 11.005]]}, "run_times": ["melt and quench of 2 cells with the learned potential PET-MAD, 64 runs (154 atoms): 1,943 to 4,357 s each on 4 vCPUs (AMD EPYC, Intel Xeon).", "r²SCAN relaxation, 128 runs (154 atoms): 103 to 865 s each on 16 vCPUs (AMD EPYC, Intel Xeon).", "HSE06 single point, 4 runs (154 atoms): 361 to 417 s each on 16 vCPUs (AMD EPYC)."]}